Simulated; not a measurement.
{"formula": "TlFe2Br6", "space_group": "C2", "property": "relaxed structure and formation energy", "method": {"name": "r²SCAN+U+rVV10 (U = 2.5 eV on Fe)", "program": "our DFT code", "known_error": "On oxides and halides with a U in our tests, it missed measured formation enthalpies by 0.03 eV per atom and volumes by 2% on average. Its competing phases and elements may have used any of our builds. Put on one zero, their energies agreed within 0.13 meV per atom in nine of ten, but about one magnetic run in fifty ended in another state."}, "notes": ["A learned potential took the relaxation's first steps, and DFT finished it. No distortion of lower symmetry was looked for, except any that an order of spins or orbitals brings, so the crystal may be unstable against one.", "The values with spin–orbit coupling rest on a further run, with no atom moved and the spins started along c. All the others leave it out. In our tests on six compounds, our DFT code and VASP differed by 0.01 eV per atom on average in the coupling's effect on the formation energy.", "The hull is built from a list of measured and predicted phases of these elements, in the same method. Most of those were relaxed by a learned potential and then loosely by DFT, which in a few left the potential's cell as it was.", "The energies of the metals with a U, and of O₂, F₂ and Cl₂, each have a shift that is fitted to measured formation enthalpies.", "A label such as Tl1 counts that element's sites, in the structure's order.", "The formation energy is relative to hcp Tl, Fe's fitted energy and solid Br₂.", "Our list of phases has no other structure of this formula, so none was compared.", "Its gap is called direct or indirect in the zone of the magnetic cell, which is twice as large as the crystal's primitive cell and folds its bands.", "In our tests on five chlorides and bromides, the gap in r²SCAN with a U was up to 1.5 eV too narrow.", "r²SCAN+U+rVV10 can choose the wrong magnetic order, or give one to a crystal that really has none.", "With a U, an order of the d orbitals can distort a crystal far more than it really does."], "caution": "Some of these results are doubtful; see the notes after them.", "values": {"formation_energy_eV_per_atom": -0.705, "energy_above_hull_meV_per_atom": 94, "band_gap_eV": 1.36, "gap_is_direct": false, "least_direct_gap_eV": 1.42, "density_g_per_cm3": 4.27, "volume_Å3_per_atom": 34.35, "magnetic_order": "antiferromagnetic", "kind_of_order_is_decided_in_this_method": true, "net_moment_μB_per_formula_unit": 0.0, "formation_energy_with_spin_orbit_eV_per_atom": -0.683, "band_gap_with_spin_orbit_eV": 1.34, "dimensions_of_bonding": 3, "is_polar": true, "nearest_neighbours_Å": {"Fe–Br": 2.32, "Tl–Br": 3.15}, "neighbours": {"Tl1 and Tl2": "6 Br at 3.15 to 3.41 Å", "Fe1": "4 Br at 2.32 to 2.39 Å [FeBr₄ tetrahedron]", "Fe2": "4 Br at 2.36 to 2.56 Å [FeBr₄ tetrahedron, angles 99 to 119°]", "Br1 and Br2": "1 Fe at 2.32 to 2.36 Å and 1 Tl at 3.15 to 3.24 Å (Fe–Br–Tl 126 to 127°)", "Br3 and Br4": "1 Fe at 2.35 to 2.39 Å and 2 Tl at 3.26 to 3.41 Å", "Br5 and Br6": "2 Fe at 2.38 to 2.56 Å (105 to 112° apart)"}, "shortest_distances_of_other_pairs_Å": {"Fe–Fe": 3.93}, "lowest_mixture_of_other_formulas": [{"formula": "FeBr2", "space_group": "P-3m1", "share_of_atoms": 0.5, "formation_energy_eV_per_atom": -0.838, "structure_is_from": "the Materials Project"}, {"formula": "TlFeBr3", "space_group": "Pnma", "share_of_atoms": 0.278, "formation_energy_eV_per_atom": -0.907, "structure_is_from": "the Materials Project"}, {"formula": "TlBr3", "space_group": "C2/m", "share_of_atoms": 0.222, "formation_energy_eV_per_atom": -0.577, "structure_is_by_analogy": true}], "energy_above_that_mixture_meV_per_atom": 94}, "structure": {"cell": {"a": 13.581, "b": 13.98, "c": 6.585, "beta": 98.45}, "sites": [["Tl", "2a", 0, 0, 0], ["Tl", "2b", 0, 0.2354, 0.5], ["Fe", "4c", 0.1925, 0.5398, 0.5101], ["Fe", "4c", 0.1948, 0.703, 0.9961], ["Br", "4c", 0.1046, 0.8273, 0.8099], ["Br", "4c", 0.1244, 0.4078, 0.3281], ["Br", "4c", 0.1273, 0.2071, 0.9556], ["Br", "4c", 0.1333, 0.0329, 0.4619], ["Br", "4c", 0.1335, 0.6843, 0.342], ["Br", "4c", 0.1401, 0.5403, 0.8408]], "relaxed_in": "r²SCAN+U+rVV10 (U = 2.5 eV on Fe)", "before_relaxation": {"source": "a calculated one from the Alexandria database", "space_group": "C2/c", "cell": {"a": 14.243, "b": 14.2, "c": 6.854, "beta": 99.61}, "sites": [["Tl", "4e", 0, 0.1285, 0.25], ["Fe", "8f", 0.2029, 0.4253, 0.2615], ["Br", "8f", 0.1276, 0.2969, 0.0895], ["Br", "8f", 0.1285, 0.0796, 0.6947], ["Br", "8f", 0.1482, 0.4292, 0.5863]]}}, "notes_on_the_results": {"notes": ["The crystal's relaxation began in space group C2/c with 18 atoms in the primitive cell, and didn't keep that symmetry.", "Through its 6 Br, each Tl shares edges with 2 Tl, and corners with 6 Fe. Through its 4 Br, each Fe shares corners with 3 Tl and 2 Fe (Fe–Br–Fe 105 to 112°).", "Occupations of the d shells' natural orbitals, out of 1 for each spin, with U = 2.5 eV on Fe: Fe1, majority 1.00 × 5 and minority 0.28, 0.27, 0.26, 0.13, 0.12; Fe2, majority 1.00 × 2, 0.99 × 3 and minority 0.99, 0.13, 0.11, 0.06, 0.05.", "The electrons with a U may settle in several states, and this is the lowest that a search found in this cell. The orbitals with a U have less symmetry than the starting structure, and the atoms were free to follow."]}, "run_times": {"relaxation_and_ground_state": ["The learned potential PET-OMat, first guess at the structure, which DFT may not use (18 atoms): 9 s on 4 vCPUs (Intel Xeon).", "Our DFT code, r²SCAN+U+rVV10 single point (18 atoms, 16 k-points, spin-polarised): 50 s on 16 vCPUs (Intel Xeon).", "Our DFT code, r²SCAN+U+rVV10 search for the lowest filling of the orbitals, 2 runs (18 atoms, spin-polarised, light settings): 9.2 min (9 k-points) and 22 min (4 k-points) on 4 vCPUs (Intel Xeon).", "Our DFT code, r²SCAN+U+rVV10 search for the lowest filling of the orbitals (36 atoms, 4 k-points, spin-polarised, light settings): 78 s on 16 vCPUs (Intel Xeon).", "Our DFT code, r²SCAN+U+rVV10 single point, 24 runs (spin-polarised): from 15 s (36 atoms, 6 k-points, light settings) to 48 s (36 atoms, 9 k-points, light settings) on 16 vCPUs (Intel Xeon), summing to 11 min.", "Our DFT code, r²SCAN+U+rVV10 single point, 3 runs (18 atoms, 12 k-points, light settings): from 20 s to 55 s (spin-polarised) on 4 vCPUs, summing to 1.8 min.", "Our DFT code, r²SCAN+U+rVV10 relaxation, 8 runs (spin-polarised): from 17 s (18 atoms, 16 k-points, 2 steps) to 2.4 min (18 atoms, 30 k-points, 9 steps) on 16 vCPUs, summing to 11 min.", "Our DFT code, r²SCAN+U+rVV10 single point with band energies, 3 runs (36 atoms, spin-polarised): from 63 s (6 k-points, bands at 11 k-points) to 3.5 min (40 k-points, bands at 36 k-points) on 16 vCPUs (Intel Xeon), summing to 6.7 min.", "Our DFT code, r²SCAN+U+rVV10+SOC single point with band energies (36 atoms, 6 k-points, bands at 11 k-points): 3.5 min on 16 vCPUs (Intel Xeon).", "Together these used 11 vCPU-hours."]}}